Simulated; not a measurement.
{"formula": "NpO2I", "space_group": "P2_1/m", "property": "effective masses", "method": {"name": "r²SCAN+rVV10 without spin–orbit coupling or phonons, as the bare bands' conductivity masses, averaged over each edge's carriers at 300 K", "program": "The DFT code and BoltzTraP2 26.3.1", "known_error": "We have no test on magnets or on bands as narrow as its electrons', whose masses depend strongly on the functional, and whose real carriers often hop as small polarons."}, "notes": ["The layers lie in the ab plane.", "A carrier's mass is the harmonic mean over directions.", "The distance to the next band is the least at one k-point, among the states within 0.1 eV of the edge.", "The moments are held in their order, which a real crystal may have lost at 300 K. Another order, even of nearly the same energy, can halve or double a heavy mass.", "Values are capped at 50 mₑ. A heavier mass is only rough, and the interpolation's noise can make it far too light.", "In reality an actinide's 5f bands are much changed by spin–orbit coupling and by correlation, which are left out, so the figures for any edge that is made of them are only a rough guide.", "The remaining notes are on the crystal's structure and ground state.", "A partly filled 5f shell has several states in r²SCAN, and a calculation can end in one that is up to 0.1 eV per atom above the lowest, with another gap and another ranking of the magnetic orders. An order of the 5f electrons can distort a crystal far more here than it really does: in our tests it strained a cubic one by 3.5%.", "The ground state's moments on neptunium are the spins alone, without the orbital moments that spin–orbit coupling brings. The real moments on neptunium, and their order, may be quite different, or they may vanish.", "r²SCAN puts the filled 5f levels of neptunium too high and the empty ones too low, so the real gap may be much wider than r²SCAN's, as it was by 1.5 to 2 eV in our tests of three dioxides.", "The ground state's two gaps alone don't show whether spin–orbit coupling has inverted the bands.", "With spin–orbit coupling a gap in r²SCAN+rVV10 is usually too narrow, unless the bands are inverted, so it needn't be nearer the real one than the gap without.", "r²SCAN+rVV10 can choose the wrong magnetic order, or give one to a crystal that really has none."], "caution": "Some of these results are doubtful; see the notes after them.", "structure": {"cell": {"a": 4.094, "b": 4.025, "c": 11.09, "beta": 100.16}, "sites": [["Np", "2e", 0.0442, 0.25, 0.141], ["O", "2e", 0.5501, 0.25, 0.1439], ["O", "2e", 0.9916, 0.25, 0.9316], ["I", "2e", 0.8158, 0.25, 0.6375]], "relaxed_in": "r²SCAN+rVV10", "starting_structure": "a guess, made by putting other elements into a known structure and scaling its cell"}, "values": {"electron_mass_mₑ": 5.1, "electron_masses_by_direction_mₑ": {"along a": 2.6, "along b": 5.2, "normal to the ab plane": "over 50"}, "electron_mass_within_layers_mₑ": 3.4, "electron_density_of_states_mass_mₑ": 8.4, "effective_density_of_conduction_states_at_300_K_per_cm3": 6.1e+20, "distance_to_the_next_conduction_band_of_its_spin_eV": 0.0, "hole_mass_mₑ": 1.3, "hole_masses_by_direction_mₑ": {"along a": 0.5, "along b": 3.4, "normal to the ab plane": "over 50"}, "hole_mass_within_layers_mₑ": 0.87, "hole_density_of_states_mass_mₑ": 3.8, "effective_density_of_valence_states_at_300_K_per_cm3": 1.9e+20, "distance_to_the_next_valence_band_of_its_spin_eV": 0.0}, "ground_state": {"method": "r²SCAN+rVV10", "program": "dft", "energy_above_hull_meV_per_atom": 193, "magnetic_order": "antiferromagnetic"}, "notes_on_the_results": {"notes": ["Spin–orbit coupling, which is left out, takes much of r²SCAN+rVV10's gap, so the real masses may be far from these, and even several times lighter.", "Electrons: 2.56 mₑ along a, 5.16 along b and 200 normal to the ab plane, with a harmonic mean of 5.09. Within the layers the mass runs from 2.56 mₑ along a to 5.16 along b, with a harmonic mean of 3.42. Their density-of-states mass, with all bands and valleys, is 8.38 mₑ. At the edge's own wavevector, the next band of its spin lies 0.10 eV higher. Among the states within 0.1 eV of the edge, that vertical distance falls to zero.", "Holes: 0.50 mₑ along a, 3.40 along b and 53 normal to the ab plane, with a harmonic mean of 1.30. Within the layers the mass runs from 0.50 mₑ along a to 3.40 along b, with a harmonic mean of 0.87. Their density-of-states mass, with all bands and valleys, is 3.84 mₑ. At the edge's own wavevector, the next band of its spin lies 0.15 eV lower. Among the states within 0.1 eV of the edge, that vertical distance falls to zero.", "The gap of these bands, 0.44 eV, is well under HSE06's, 1.27, so their edges may be other states than the real ones, or have other shapes.", "The magnetic cell is twice as large as the crystal's primitive cell. That folds the bands, so the next band can be the same one, brought from another wavevector.", "The remaining notes are on the crystal's structure and ground state.", "The crystal's relaxation began in space group Cmcm with 8 atoms in the primitive cell, and didn't keep that symmetry."]}, "run_times": {"this_property": ["r²SCAN+rVV10 single point with band energies, 6 runs (16 atoms, 192 k-points, spin-polarised): from 2.2 min to 6.0 min (both of those: bands at 320 k-points) on 16 vCPUs, summing to 27 min.", "BoltzTraP2, band interpolation and Boltzmann transport (16 atoms, 18 bands, 608 irreducible k-points): 9 s on 4 vCPUs (AMD EPYC).", "Together these used 7.2 vCPU-hours."]}}